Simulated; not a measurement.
{"formula": "CuNb2O6", "space_group": "Pbcn", "property": "core-level binding energy in X-ray photoemission", "of": {"line": "Nb 3d5/2"}, "method": {"name": "HSE06 without the valence electrons' spin–orbit coupling, with a core electron taken out of one atom in a supercell of 144 atoms, and the valence electrons relaxed (ΔSCF)", "program": "dft", "known_error": "In our tests without moments, this calculation in HSE06 put 15 measured lines of elements past Ti too low by 0.4 to 2.8 eV, so only differences between one element's crystals should be set against measurements."}, "notes": ["The spins were started in the crystal's antiferromagnetic order.", "Counted from the valence band's top, an energy tells as much of that top as of the atom's charge, and a spectrum that is counted from the Fermi level would lie higher.", "The energies are the calculation's own, with no measured line to set their scale. In the supercell, the DFT code's search for a lower state of the electrons was off. Satellites, vibrations and surfaces are left out.", "The remaining notes are on the crystal's structure and ground state.", "r²SCAN can choose the wrong magnetic order, or give one to a crystal that really has none."], "caution": "The crystal's structure or ground state is in some doubt; see the notes after the results.", "values": {"binding_energy_from_the_valence_band_top_eV": 202.98, "counted_from": "the valence band's top"}, "structure": {"cell": {"a": 14.132, "b": 5.605, "c": 5.138}, "sites": [["Cu", "4c", 0, 0.1693, 0.25], ["Nb", "8d", 0.1594, 0.3152, 0.7106], ["O", "8d", 0.0843, 0.0901, 0.8448], ["O", "8d", 0.0919, 0.399, 0.3917], ["O", "8d", 0.2408, 0.3688, 0.0366]], "relaxed_in": "r²SCAN", "starting_structure": "a measured one from the Crystallography Open Database"}, "ground_state": {"method": "r²SCAN", "program": "dft", "energy_above_hull_meV_per_atom": 6, "magnetic_order": "antiferromagnetic"}, "notes_on_the_results": {"notes": ["The same calculation in plain r²SCAN gives 205.22 eV. Part of that difference is the core's own, and alike in all of the element's crystals.", "The hole leaves the supercell charged. The DFT code adds 0.28 eV for its periodic images, with the electrons' permittivity of 6.0 to 6.1 that it gives in PBEsol+U.", "The remaining notes are on the crystal's structure and ground state.", "Without a U, the gap in r²SCAN of a compound with moments on an open d shell can be several times too narrow."]}, "run_times": {"this_property": ["HSE06 single point (36 atoms, 24 k-points, spin-polarised): 2.6 min on 16 vCPUs (AMD EPYC).", "PBEsol+U DFPT permittivity and Born charges with their ground state (36 atoms, 50 k-points, 72-point k-mesh for the field's response in a reduced basis, spin-polarised): 13 min on 16 vCPUs (AMD EPYC).", "pydefect, image-charge correction: 2 s on 4 vCPUs (AMD EPYC).", "HSE06 ΔSCF core-level binding energy from a ground state and a core-hole run (144 atoms, 6 k-points, spin-polarised): 4.2 h on 32 vCPUs (Intel Xeon).", "r²SCAN single point (36 atoms, 24 k-points, spin-polarised): 2.0 min on 4 vCPUs (Intel Xeon).", "r²SCAN ΔSCF core-level binding energy from a ground state and a core-hole run (144 atoms, 6 k-points, spin-polarised): 12 min on 16 vCPUs (AMD EPYC).", "Together these used 142 vCPU-hours."]}}